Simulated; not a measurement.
{"formula": "Sm2SCl4", "space_group": "C2/c", "property": "large polarons", "method": {"name": "r²SCAN, by Fröhlich's model and Feynman's solution of it, from the band masses, the Born charges and the vibrations at Γ", "program": "our DFT code", "known_error": "In our tests on six simple semiconductors and halides, the electrons' coupling lay within 20% of the value that follows from measurements in five (listed by Devreese, arXiv:cond-mat/0004497) and was half of it in CuCl (whose measured phonon we took from memory), and holes, edges of d or f bands and compounds of Pb, Bi or Po weren't tested; none of those tests used our PAW files with 4f in the core."}, "notes": ["With 4f held in the core, the band edges are those of the other electrons, and the real crystal may have a 4f level between them.", "Masses are in electron masses, at the polar phonons' energy from each band edge, and α is the Fröhlich coupling. The model leaves out short-range forces, which can trap a carrier whatever its α.", "Here k is in the reciprocal vectors of the cell that is given.", "The remaining notes are on the crystal's structure and ground state.", "Sm is calculated as trivalent, with its 4f electrons held in the core, so their moment and levels are left out. Its PAW file is pslibrary's, regenerated with an added f projector that was set by agreement with VASP.", "Sm's empty 4f level may really lie below the conduction band, and narrow the gap.", "The gap in r²SCAN is usually too narrow, unless a real 4f level lies inside it."], "values": {"electron_frohlich_coupling": 4.25, "electron_polaron_binding_meV": 134, "electron_polaron_mass_m_e": 5.4, "hole_frohlich_coupling": null, "hole_polaron_binding_meV": null, "hole_polaron_mass_m_e": null, "mean_longitudinal_polar_phonon_meV": 30}, "structure": {"cell": {"a": 15.259, "b": 6.429, "c": 7.032, "beta": 98.06}, "sites": [["Sm", "8f", 0.1073, 0.2072, 0.0778], ["S", "4e", 0, 0.9347, 0.25], ["Cl", "8f", 0.0885, 0.3952, 0.4245], ["Cl", "8f", 0.2202, 0.0804, 0.8198]], "relaxed_in": "r²SCAN", "starting_structure": "a measured one from the Crystallography Open Database"}, "ground_state": {"method": "r²SCAN", "program": "our DFT code", "energy_above_hull_meV_per_atom": 2, "magnetic_order_without_4f_moments": "none"}, "notes_on_the_results": {"notes": ["ε∞ is 4.24 and ε₀ is 11.8, and 1/ε∞ − 1/ε₀, as a mean over directions, is 0.151. The longitudinal polar modes that screen most lie between 14 and 40 meV.", "Electrons, at a point near k = (0.67, 0, 0.25): the conductivity mass is 1.5, and α uses ⟨√m⟩² = 1.7. Summed over the polar modes, α is 4.25, and with a mean phonon of 30 meV the length √(ħ/2mω) is 8.7 Å. The polaron is bound by 134 meV, and its mass is 5.4. With the band's anisotropy, the coupling adds to the polaron's mass, to first order, as α = 5.43 would in a round band. By direction and band, the masses run from about 0.62 to 4.9 or more, so one mass stands for them only roughly. At 0.33 Å⁻¹ from this edge the band is still within 0.03 eV of it, where even the heaviest fitted mass would put it 0.08 eV away. So the band is flatter along that way than the model takes it to be, or has another valley there, and these carriers' values are rough. Another valley at a point near k = (0.44, 0.5, 0.01), 0.07 eV further from the gap, is left out.", "Holes, at a point near k = (0, 0.41, 0): the conductivity mass is 2.5, and α uses ⟨√m⟩² = 2.2. Summed over the polar modes, α is 5.00, and with a mean phonon of 29 meV the length √(ħ/2mω) is 7.6 Å. The polaron is bound by 158 meV, and its mass is 9.9. None of these numbers for the holes counts as a value, since in r²SCAN another valley at a point near k = (0.48, 0, 0.11), or a flat stretch of the band, lies within 0.05 eV of their edge, and the model leaves that out.", "Each band within 0.12 eV of an edge is calculated out to 0.4 Å⁻¹ from it, and interpolated smoothly between the calculated directions. The conductivity mass is from the carriers' mean squared speed in those bands, by Boltzmann's weights. Their kT is set to two fifths of the phonons' energy, so that a parabolic band's current would be carried at that energy.", "For the coupling and the range of masses, a band is taken as a parabola in each direction, which understates α and the polaron's mass where it flattens further out. Where it doesn't reach the phonons' energy, the parabola is fitted where it comes nearest to that, and is rough. In the coupling, a split-off band counts by its Boltzmann factor at 300 K, or is left out if it's over 0.04 eV away and flat in some direction. A polaron's mass is the conductivity mass times the factor that Feynman's whole solution gives for the ellipsoid that best fits its band."]}, "run_times": {"this_property": ["Our DFT code, r²SCAN DFPT Γ-point phonons, permittivity and Born charges with their ground state (14 atoms, 30 k-points, 48-point k-mesh for the field's response in a reduced basis, 240-point k-mesh for the sum of the electric susceptibility): 4.4 min on 16 vCPUs (AMD EPYC).", "Our DFT code, r²SCAN single point with band energies, 2 runs (14 atoms, 30 k-points, bands at 197 k-points): 13 to 22 s each on 16 vCPUs (AMD EPYC).", "Our DFT code, r²SCAN single point with band energies, 7 runs (14 atoms, 30 k-points): from 6 s (bands at 1 k-point) to 14 s (bands at 30 k-points) on 4 vCPUs (AMD EPYC), summing to 66 s.", "Our DFT code, r²SCAN single point with band energies (14 atoms, 30 k-points, bands at 10 k-points): 34 s on 16 vCPUs (Intel Xeon).", "Together these used 93 vCPU-minutes."]}}